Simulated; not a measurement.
{"property": "capture of carriers at a defect's level", "host": "α-quartz SiO₂", "formula": "SiO2", "space_group": "P3_221", "defect": "B on a site of Si next to C on a site of O", "symbol": "B_Si–C_O", "level": "(-2/-3)", "method": "Every value is calculated by DFT, and not measured, in our plane-wave PAW DFT code. Each is under its method's name: the screened hybrid HSE06; DD-r²SCAN, which is r²SCAN with a share of 1/ε∞ = 0.417 of unscreened exact exchange; the middle-range hybrid HISS; or plain r²SCAN, whose gap is too narrow. The cell has 144 sites, on r²SCAN's lattice, with one mean-value k-point and smooth cutoffs centred on 510 eV (HSE06 and HISS) and 540 eV (DD-r²SCAN and r²SCAN). Each charge's start came from a search of many sites, shapes and spins in r²SCAN and HSE06, on an earlier build. HSE06 relaxed those starts. To find two states that a downhill path joins, one charge's structure is then given the other charge and relaxed. Each method relaxed both states at those spins, and followed each along the line through the minima, with closed shells kept unpolarised. Lower electronic states were searched for at both minima's structures, and not at the other points. The points take a looser SCF tolerance than the default, which moved a test's energy by under 0.2 meV. Where the carrier leaves its orbital on the defect, the difference of the two curves is extended as a straight line. Levels have Kumagai and Oba's correction (Phys. Rev. B 89, 195205), and count from that method's own band edges. The ions beyond the cell are added, as a second vibration that a point charge displaces, to the relaxation energies, Huang–Rhys factors, light, barriers and cross-sections. Cross-sections follow Alkauskas, Yan and Van de Walle (Phys. Rev. B 90, 075202), on each method's anharmonic curves. All take HSE06's electron–phonon coupling with the bands within 26 meV of the edge, uncorrected for the cell's charge, and a point charge's Sommerfeld factor at HSE06's harmonic mean mass. That analysis is by our own code. There is no spin–orbit coupling, dispersion term, vibrational entropy or narrowing of the gap by vibrations.", "lab_check": {"result": "This kind missed most of the marks that were set before it was compared with measurements. Only its levels passed. The figures are HSE06's, mostly for Si, Ge and GaN, and no gate oxide or silicon nitride was checked.", "levels": "Passed in HSE06 and DD-r²SCAN, and missed in the other two. 55 of 57 were found, and missed by 0.13 eV on average (10% of the gap), and by up to 0.67. DD-r²SCAN's missed by 0.13, HISS's by 0.18 and r²SCAN's by 0.28. Differences within a host missed by 0.14 eV, which is 90% of their mean size, though those over 0.2 eV had the right sign in 93% of pairs. The only three in oxides (Ga₂O₃ and ZnO) were all about 0.4 eV too shallow (34 to 71% of their depth). HSE06's gaps of GaN and AlN are 8% too narrow, and the other hybrids' 5 to 16% too wide. Oxides' gaps may be further off.", "relaxation_energies": "Missed. 20 were too large by 0.17 eV on average (53% of the measured mean), as an offset and not a factor, and the other hybrids' were larger still. In GaN about 0.07 eV of that comes from how the measured ones are defined. Changes within a host were good to 28%, and those over 0.1 eV had the right sign in 96% of pairs. Ten phonon energies were 37% too low, largely as they leave out the ions beyond the cell.", "light": "Missed. All 16 energies were too low, by 0.45 eV on average (17%; DD-r²SCAN's missed by 12% and HISS's by 11%) and by up to 1.3 in ZnO, though changes over 0.2 eV within a host all had the right sign. Ten widths in GaN were within 11% on average, but their order was unreliable.", "cross_sections": "Missed badly. 30 of 44 got a value. The 16 that release under three times their relaxation energy were off by a median factor of 10, and by up to 10⁵. The other 14 were off by a median factor of about 6,000, and by up to 10¹⁰ or more, nearly all too low, as were all 7 at attractive centres.", "barriers": "Missed. The cross-sections' own had a value for only 11, which missed by 0.02 eV on average, or as much as their size. Of the 16 classical barriers on the curves, 8 were under 0.1 eV, and the rest were 0.12 to 2.3 eV. So a high barrier or a small cross-section here doesn't show that the real capture is slow."}, "known_error": "A random sample, of 69 levels of 25 defects, was repeated in HSE06 in a cell about twice as large, at one k-point. In gaps over 2 eV the levels moved by 0.3% of the gap on average, the relaxation energies by 1.5% of their mean and the barriers by 5% of theirs. In narrower gaps those were 1.3%, 7% and 27%, the last mostly in a few cases. Cross-sections typically moved under twofold, but at worst by over 10⁵ (in Ge). By the later, fuller set of those repeats, about one in nine distances between the minima, and one in seven Huang–Rhys factors, moved by 10% or more. Searching 26 crossings in all coordinates changed their barriers by about 20% of their mean, and lowered 5 by over 0.1 eV. In a small cell, VASP's HSE06 repeated 172 sums of the two relaxation energies to 0.3% of their mean in the wider gaps, and to 0.5% in the narrower. In one more it ended in another electronic state, and was 55% higher. A barrier that rests on an extended curve is rough. Searching 61 defects again, with three times the random moves, found a lower state at 7 of their 183 stable charges (4%).", "definitions": "Q is the mass-weighted distance along the straight line from the higher charge's minimum (x = 0) to the lower's (x = 1). A charge's relaxation energy is its energy at the other's structure above its own minimum. Its phonon energy is from the cell's curvature along Q about that minimum, and its Huang–Rhys factor counts the phonons in its relaxation. A barrier on the curves is the least classical energy at which the two states meet, with the carrier at its band's edge. Tunnelling or a crossing off the line can make a real activation energy far lower, and a repulsive centre's field adds to it. Marcus's is (released − λ)²/4λ, for the mean relaxation energy λ, where the two are within twofold. A capture is inverted if it releases more than the final charge's relaxation energy. Light's energies are vertical ones, between the level and that band's edge. They're given where they lie in the gap and both charges keep the carrier on the defect, and don't show that it glows. A width is at half height, for a Gaussian. It takes one vibration along the line for all those in the cell, and so is narrower than they would give wherever soft and stiff ones both take part. A cross-section is for direct capture by many phonons alone, into one final structure, and is the coefficient over √(3kT/m), with the density-of-states mass. It leaves out capture through excited or hydrogen-like states, other vibrations, Auger capture and light, so a real one can be far larger. The carrier is taken to be in its band, though many oxides trap holes by themselves. A host's atom between the sites, with an empty site beside it, has sometimes just swung aside by about 1 Å, with its bonds whole. A small v is a vacancy.", "notes_with_values_in_HSE06_unless_they_name_another_method": ["Some of these results are doubtful; see the notes after them."], "band_gap_eV": {"HSE06": 7.82, "DD-r²SCAN": 10.58, "HISS": 8.97, "r²SCAN": 6.61}, "level_above_valence_band_eV": {"HSE06": 6.77, "DD-r²SCAN": 8.75, "HISS": 7.66, "r²SCAN": 5.92}, "distance_between_the_minima_u½Å": {"HSE06": 1.84, "DD-r²SCAN": 1.88, "HISS": 1.88, "r²SCAN": 1.8}, "longest_move_of_an_atom_Å": {"HSE06": 0.16, "DD-r²SCAN": 0.16, "HISS": 0.16, "r²SCAN": 0.15}, "part_of_each_relaxation_energy_from_ions_beyond_the_cell_eV": 0.33, "states": [{"charge": -2, "net_spin_μB": 1, "structure_in_HSE06": "One Si lies between the sites, with 3 O at 1.62 Å and 1 C at 1.86 Å. One B lies on a 4-fold site of Si, with 3 O at 1.47 to 1.48 Å and 1 C at 1.65 Å. One C lies 0.42 Å from a 2-fold site of O, with 1 B at 1.65 Å and 2 Si at 1.81 to 1.86 Å. A 4-fold site of Si is empty, 1.36 Å from the Si, 4.29 Å from the B and 3.22 Å from the C.", "relaxation_energy_eV": {"HSE06": 1.15, "DD-r²SCAN": 1.21, "HISS": 1.2, "r²SCAN": 1.12}, "phonon_energy_meV": {"HSE06": 44, "DD-r²SCAN": 44, "HISS": 44, "r²SCAN": 44}, "Huang_Rhys_factor": {"HSE06": 21.0, "DD-r²SCAN": 22.0, "HISS": 22.0, "r²SCAN": 21.0}}, {"charge": -3, "net_spin_μB": 0, "structure_in_HSE06": "One Si lies between the sites, with 3 O at 1.65 to 1.66 Å and 1 C at 1.76 Å. One B lies on a 4-fold site of Si, with 3 O at 1.49 to 1.53 Å and 1 C at 1.60 Å. One C lies 0.42 Å from a 2-fold site of O, with 1 B at 1.60 Å and 2 Si at 1.74 to 1.76 Å. A 4-fold site of Si is empty, 1.46 Å from the Si, 4.25 Å from the B and 3.21 Å from the C.", "relaxation_energy_eV": {"HSE06": 1.17, "DD-r²SCAN": 1.22, "HISS": 1.21, "r²SCAN": 1.14}, "phonon_energy_meV": {"HSE06": 47, "DD-r²SCAN": 47, "HISS": 47, "r²SCAN": 47}, "Huang_Rhys_factor": {"HSE06": 20.0, "DD-r²SCAN": 21.0, "HISS": 21.0, "r²SCAN": 20.0}}], "electron_capture": {"reaction": "B_Si–C_O(-2) + e⁻ → B_Si–C_O(-3)", "centre": "repulsive", "energy_released_eV": {"HSE06": 1.05, "DD-r²SCAN": 1.83, "HISS": 1.31, "r²SCAN": 0.69}, "barrier_on_the_curves_eV": {"HSE06": 0.0, "DD-r²SCAN": 0.08, "HISS": 0.0, "r²SCAN": 0.04}, "Marcus's_barrier_eV": {"HSE06": 0.0, "DD-r²SCAN": 0.08, "HISS": 0.0, "r²SCAN": 0.04}, "emitted_light_eV": {"DD-r²SCAN": 0.61, "HISS": 0.1}, "absorbed_light_that_frees_the_carrier_eV": {"HSE06": 2.2, "DD-r²SCAN": 3.04, "HISS": 2.52, "r²SCAN": 1.81}, "doubts_on_the_cross_section": "A point charge overstates the repulsion of so heavy or weakly screened a carrier.", "direct_multiphonon_cross_section_at_300_K_cm²": {"HSE06": 1.4e-24, "DD-r²SCAN": "under 1e-24", "HISS": 1.5e-24, "r²SCAN": "under 1e-24"}, "in_HSE06": {"coupling_eV_per_u½Å": 0.0051, "coupling_taken_at": "B_Si–C_O(-3)", "Sommerfeld_factor_at_300_K": 1.3e-08, "coefficient_at_300_K_cm³_per_s": 2.3e-17, "cross_section_cm²": {"150 K": "under 1e-24", "450 K": 1.6e-23}}}, "hole_capture": {"reaction": "B_Si–C_O(-3) + h⁺ → B_Si–C_O(-2)", "centre": "attractive", "energy_released_eV": {"HSE06": 6.77, "DD-r²SCAN": 8.75, "HISS": 7.66, "r²SCAN": 5.92}, "barrier_rests_on_an_extended_curve_in": "HSE06, DD-r²SCAN, HISS and r²SCAN", "barrier_on_the_curves_eV": {"HSE06": "over 2.5", "DD-r²SCAN": "over 2.5", "HISS": "over 2.5", "r²SCAN": "over 2.5"}, "Marcus's_barrier_eV": {"HSE06": "over 2.5", "DD-r²SCAN": "over 2.5", "HISS": "over 2.5", "r²SCAN": "over 2.5"}, "emitted_light_eV": {"HSE06": 5.63, "DD-r²SCAN": 7.54, "HISS": 6.46, "r²SCAN": 4.8}, "its_width_at_0_K_eV": {"HSE06": 0.66, "DD-r²SCAN": 0.67, "HISS": 0.67, "r²SCAN": 0.65}, "absorbed_light_that_frees_the_carrier_eV": {"DD-r²SCAN": 9.97, "HISS": 8.87}, "doubts_on_the_cross_section": "In HSE06 the capture releases over three times its relaxation energy, where one vibration gives far too little, and other routes usually take over. An attractive centre often captures much faster through its hydrogen-like states.", "direct_multiphonon_cross_section_at_300_K_cm²": {"HSE06": "under 1e-24", "DD-r²SCAN": "under 1e-24", "HISS": "under 1e-24", "r²SCAN": "under 1e-24"}, "in_HSE06": {"coupling_eV_per_u½Å": 0.0068, "coupling_taken_at": "B_Si–C_O(-2)", "Sommerfeld_factor_at_300_K": 190.0}}, "agreement_between_methods": {"the_level_lies": {"in the gap's upper half": "HSE06, DD-r²SCAN, HISS and r²SCAN"}, "the_lower_barrier_on_the_curves_is": {"the electron's": "HSE06, DD-r²SCAN, HISS and r²SCAN"}, "the_electron's_capture_is": {"not inverted": "HSE06 and r²SCAN", "inverted": "DD-r²SCAN and HISS"}, "the_hole's_capture_is": {"inverted": "HSE06, DD-r²SCAN, HISS and r²SCAN"}, "range_of_λ_among_the_hybrids_as_percent_of_its_mean": 5}, "atoms_in_HSE06": {"orbital_that_takes_the_carrier": "By Löwdin's projections at x = 0.5 and one k-point, which can make like atoms differ, it has 72% on C1 (mostly p), 6% on Si2 (mostly p) and 6% on Si1 (mostly p), and 0% on the half of the atoms that is furthest from the defect.", "bonds_and_near_distances_that_change_most_Å_from_-2_to_-3": ["Si1–C1 1.856 → 1.763", "Si2–C1 1.813 → 1.737", "B1–C1 1.651 → 1.603", "O3–B1 1.482 → 1.525", "Si2–O8 1.640 → 1.680", "O6–Si1 1.624 → 1.663"], "columns": "atom | place at x = 0, in Å from the defect's middle | move to x = 1, in Å | moments at x = 0 and 1, in μB | Bader charges likewise", "nearest_atoms": ["B1 | -0.07 1.10 -1.88 | -0.02 -0.01 0.05 | 0.04 0.00 | 2.35 2.32", "C1 | -0.84 0.48 -0.56 | 0.01 0.01 0.01 | 0.64 0.00 | -2.13 -2.77", "Si1 | 0.07 -0.48 0.75 | -0.07 0.03 -0.06 | 0.08 0.00 | 3.23 3.19", "O1 | -0.73 2.32 -2.35 | 0.00 0.02 0.03 | 0.01 0.00 | -1.65 -1.65", "O2 | 1.33 1.45 -1.54 | 0.03 -0.02 -0.04 | 0.02 0.00 | -1.65 -1.65", "O3 | -0.10 0.09 -2.97 | 0.01 0.06 -0.07 | 0.03 0.00 | -1.65 -1.65", "O4 | -0.34 0.11 2.20 | -0.01 -0.12 0.05 | 0.01 0.00 | -1.68 -1.68", "O5 | 1.65 -0.30 0.42 | -0.02 -0.01 0.02 | 0.01 0.00 | -1.67 -1.68", "O6 | -0.27 -2.06 0.78 | 0.03 -0.02 0.03 | 0.01 0.00 | -1.68 -1.68", "Si2 | -2.55 0.88 -0.11 | 0.07 -0.01 -0.02 | 0.09 0.00 | 3.23 3.19", "O7 | 1.88 -1.54 3.16 | 0.12 0.02 0.10 | 0.00 0.00 | -1.61 -1.61", "O8 | -2.59 2.09 1.00 | -0.10 0.01 0.00 | 0.02 0.00 | -1.68 -1.69"]}, "curves_in_HSE06": {"columns": "x | Q in u½Å | the cell's energy in eV above its own minimum, of B_Si–C_O(-2) | of B_Si–C_O(-3). Brackets mark a point that the curve leaves out, as one charge's electrons are changing their state there or before it, and a dash one that wasn't obtained.", "points": ["-1.92 | -3.53 | 2.587 | (5.999)", "-1.39 | -2.55 | 1.388 | 4.289", "-0.89 | -1.64 | 0.590 | 2.803", "-0.42 | -0.77 | 0.134 | 1.632", "0.00 | 0.00 | 0.000 | 0.833", "0.25 | 0.46 | 0.049 | 0.476", "0.50 | 0.92 | 0.199 | 0.215", "0.75 | 1.38 | 0.453 | 0.055", "1.00 | 1.84 | 0.817 | 0.000", "1.40 | 2.58 | 1.638 | 0.147", "1.81 | 3.33 | 2.764 | 0.608", "2.22 | 4.08 | (4.051) | 1.407", "2.65 | 4.86 | – | 2.607"]}, "host_crystal": {"primitive_cell_Å": ["4.9192 0.0000 0.0000", "-2.4596 4.2602 0.0000", "0.0000 0.0000 5.4160"], "supercell_matrix": [[-2, 1, 0], [-2, -3, 0], [2, 1, 2]], "nearest_image_Å": 13, "means_over_directions_in_r²SCAN": {"optical_permittivity": 2.4, "static_permittivity": 4.5, "mean_longitudinal_optical_phonon_meV": 124}, "masses_of_one_band_and_valley_in_HSE06": {"electron": {"density_of_states": 0.49, "harmonic_mean": 0.49}, "hole": {"density_of_states": 4.2, "harmonic_mean": 3.0}}}, "notes_on_the_results": {"notes_with_values_in_HSE06_unless_they_name_another_method": ["This B_Si–C_O(-3) lies 0.38 eV above the lowest that was found at that charge, which is no longer the defect as it's named. The level between the two charges' lowest states is at 6.40 eV from the valence band's edge.", "In the search for starts this pair at -2 and -3 lay above its separated parts at every Fermi level, so there it isn't bound, and would last only while they can't move.", "In HSE06, DD-r²SCAN, HISS and r²SCAN the charge correction of B_Si–C_O(-3) is large or fits poorly, so the level is less sure.", "A level that involves a strongly relaxed state can depend on the cell. "]}, "run_times": ["HSE06 relaxation and search for lower electronic states in our DFT code, 4 runs (144 atoms): 18 to 44 s each on one H100.", "HSE06 in our DFT code: both charges' relaxations, the points of both curves, and the searches for lower electronic states (144 atoms): 121 s on one H100.", "HSE06 relaxation of the perfect supercell, and band edges in the primitive cell, in our DFT code (144 atoms): 15 s on one H200.", "HSE06 electron–phonon couplings with the band edges in our DFT code (144 atoms): 115 s on one H100.", "DD-r²SCAN in our DFT code: both charges' relaxations, the points of both curves, and the searches for lower electronic states (144 atoms): 246 s on one H100.", "DD-r²SCAN relaxation of the perfect supercell, and band edges in the primitive cell, in our DFT code (144 atoms): 14 s on one H200.", "HISS in our DFT code: both charges' relaxations, the points of both curves, and the searches for lower electronic states (144 atoms): 179 s on one H100.", "HISS relaxation of the perfect supercell, and band edges in the primitive cell, in our DFT code (144 atoms): 24 s on one H200.", "r²SCAN in our DFT code: both charges' relaxations, the points of both curves, and the searches for lower electronic states (144 atoms): 535 s on 32 vCPUs (AMD EPYC 9755).", "r²SCAN relaxation of the perfect supercell, and band edges in the primitive cell, in our DFT code (144 atoms): 10 s on 32 vCPUs (AMD EPYC)."]}